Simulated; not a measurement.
{"material": "bilayer Mg₃Si₂O₅(OH)₄", "family": "bilayers of layered halides, oxides and other crystals", "design": {"layer": "Mg3Si2O5(OH)4"}, "joint": "bilayer Mg₃Si₂O₅(OH)₄", "method": "Two layers in vacuum, at 0 K, with their atoms and lattice relaxed in r²SCAN+rVV10 (PAW, 500 eV, and 700 eV for the lattice). They are also pressed up to 1.2 Å closer and relaxed again, and the lower minimum is kept. Stiffnesses are those between the layers' centres of mass, with each plane of atoms free to move as a whole, and that for shear is the mean of two directions. The parted layers keep the joint's lattice. Where a crystal has two unlike gaps that alternate, only one is calculated. What is given for one layer is the bottom one's, and the top one may differ. A gap under 0.05 eV is given as 0. None is given unless r²SCAN+rVV10's runs agree in each atom's moment and in the direct gap at the zone's centre, and HSE06 keeps the atoms' spins. Nothing outside screens the layers' dipole, so a thick crystal's joint may differ. No other stacking, magnetic order or charge-density wave is sought. The band gaps weren't checked against measurements.", "check_against_measurements": {"summary": "The gap was compared with those of 43 bulk crystals (Crystallography Open Database), 36 of them with halogens outermost. On the 40 that gave a value it was 0.02 Å too wide on average, and 0.11 Å off in a change between two of them, against 1.0 Å for predicting none. Only three had gaps under 2 Å, which came out about 0.16 Å too narrow, and without them the error is 0.09 Å against 0.46. All but one had at most 8 atoms in a layer's cell, as only half of the list does. The comparison leaves out hydroxides, which are unchecked, and five layers with pnictogens outermost that had been compared earlier, one of which was 1.1 Å wider than its bulk crystal. The stiffnesses were compared with 13 crystals' each, nearly all from a bulk crystal's elastic constants or vibrations, which needn't be a bilayer's. A change in the shear stiffness was off by a factor of 2.3, against 2.7 for predicting none, and one in the normal stiffness by a factor of 2.6, which is no better than predicting none. Without that same pnictogen the factors are 1.5 and 1.9. The work of separation is unchecked.", "properties": {"gap between the layers": {"bar": "met", "least_change_taken_as_resolved": "0.35 Å"}}, "failed": {"normal stiffness": "an error in a change of 0.96 in the logarithm, against a bar of 0.25 and 0.88 for predicting no change"}}, "caution": "Some of these results are doubtful; see the notes after them.", "start": "The layers began as they lie in a measured crystal, of space group 157 (the Crystallography Open Database's entry 9000848; Mellini, American Mineralogist 67, 587, 1982). Their gap began at 2.08 Å. Once relaxed, they were pressed 1.2 Å closer and relaxed again, which led to the same energy, within 0.002 J/m².", "spins": "The calculation has no spin polarisation.", "k_mesh": [12, 12], "values": {"normal_stiffness_GPa_per_nm": 71.9, "breathing_mode_per_cm": 46.4, "breathing_mode_share_of_rigid_motion": 1.0, "shear_stiffness_GPa_per_nm": 7.0, "shear_modes_per_cm": [14.5, 14.5], "gap_between_outermost_nuclei_angstrom": 2.125, "nearest_atoms": "O–H", "nearest_distance_angstrom": 2.3, "work_of_separation_J_per_m2": 0.221, "rigid_pull_angstrom_and_J_per_m2": [[-0.362, 0.0856], [-0.182, 0.0165], [-0.002, 0.0], [0.178, 0.0093], [0.358, 0.0296], [0.538, 0.0531], [0.718, 0.0761], [0.898, 0.0967], [1.078, 0.1146]], "one_layer_as_it_lies_in_the_joint": {"method": "HSE06 without spin–orbit coupling", "band_gap_eV": 4.74}, "bilayer": {"method": "HSE06 without spin–orbit coupling", "band_gap_eV": 0.67}}, "structure_before_relaxing": {"lattice_angstrom": [[5.332, 0.0, 0.0], [-2.666, 4.6176, 0.0], [0.0, 0.0, 27.0]], "symbols": ["Mg", "O", "Si", "O", "Mg", "O", "H", "Mg", "O", "Si", "O", "O", "H", "O", "O", "O", "H", "H", "Mg", "O", "Si", "O", "Mg", "O", "H", "Mg", "O", "Si", "O", "O", "H", "O", "O", "O", "H", "H"], "positions_angstrom": [[-0.887, 1.536, 9.11], [0.892, 1.545, 8.142], [0.0, 3.078, 11.881], [0.0, 3.078, 10.265], [1.774, 0.0, 9.11], [3.548, 0.0, 8.142], [-1.746, 3.025, 7.306], [1.779, 3.081, 9.11], [-1.774, 3.073, 8.142], [2.666, 1.539, 11.881], [0.0, 0.0, 10.201], [2.666, 1.539, 10.265], [0.92, 1.593, 7.306], [1.31, 2.269, 12.461], [2.712, 0.0, 12.461], [-1.356, 2.349, 12.461], [3.492, 0.0, 7.306], [0.0, 0.0, 10.995], [-0.887, 1.536, 16.343], [0.892, 1.545, 15.375], [0.0, 3.078, 19.114], [0.0, 3.078, 17.498], [1.774, 0.0, 16.343], [3.548, 0.0, 15.375], [-1.746, 3.025, 14.539], [1.779, 3.081, 16.343], [-1.774, 3.073, 15.375], [2.666, 1.539, 19.114], [0.0, 0.0, 17.434], [2.666, 1.539, 17.498], [0.92, 1.593, 14.539], [1.31, 2.269, 19.694], [2.712, 0.0, 19.694], [-1.356, 2.349, 19.694], [3.492, 0.0, 14.539], [0.0, 0.0, 18.228]], "layer": [0, 0, 0, 0, 0, 0, 0, 0, 0, 0, 0, 0, 0, 0, 0, 0, 0, 0, 1, 1, 1, 1, 1, 1, 1, 1, 1, 1, 1, 1, 1, 1, 1, 1, 1, 1]}, "structure": {"lattice_angstrom": [[5.3142, 0.0, 0.0], [-2.6571, 4.6023, 0.0], [0.0, 0.0, 27.0]], "symbols": ["Mg", "O", "Si", "O", "Mg", "O", "H", "Mg", "O", "Si", "O", "O", "H", "O", "O", "O", "H", "H", "Mg", "O", "Si", "O", "Mg", "O", "H", "Mg", "O", "Si", "O", "O", "H", "O", "O", "O", "H", "H"], "positions_angstrom": [[-0.886, 1.534, 9.175], [0.886, 1.534, 8.137], [0.0, 3.068, 11.889], [0.0, 3.068, 10.268], [1.772, 0.0, 9.175], [3.543, 0.0, 8.137], [-1.769, 3.063, 7.182], [1.771, 3.068, 9.175], [-1.772, 3.068, 8.137], [2.657, 1.534, 11.889], [0.0, 0.0, 10.233], [2.657, 1.534, 10.268], [0.889, 1.539, 7.182], [1.336, 2.313, 12.431], [2.643, 0.0, 12.431], [-1.321, 2.289, 12.431], [3.537, 0.0, 7.182], [0.0, 0.0, 11.194], [-0.886, 1.534, 16.549], [0.885, 1.533, 15.51], [0.0, 3.068, 19.263], [0.0, 3.068, 17.641], [1.772, 0.0, 16.549], [3.544, 0.0, 15.51], [-1.762, 3.052, 14.556], [1.771, 3.068, 16.549], [-1.772, 3.069, 15.51], [2.657, 1.534, 19.263], [0.0, 0.0, 17.604], [2.657, 1.534, 17.641], [0.895, 1.55, 14.556], [1.348, 2.334, 19.807], [2.619, 0.0, 19.807], [-1.309, 2.268, 19.807], [3.525, 0.0, 14.556], [0.0, 0.0, 18.565]], "layer": [0, 0, 0, 0, 0, 0, 0, 0, 0, 0, 0, 0, 0, 0, 0, 0, 0, 0, 1, 1, 1, 1, 1, 1, 1, 1, 1, 1, 1, 1, 1, 1, 1, 1, 1, 1]}, "notes_on_the_results": {"warnings": ["The layers are polar. In r²SCAN+rVV10 their own field steps the vacuum level by 3.80 eV across one layer, and by 7.69 eV across the bilayer. Such a field shifts the levels on one side against those on the other, and so can narrow a band gap far below that of a thick crystal.", "In r²SCAN+rVV10, with no spin–orbit coupling, the bilayer has a gap of only 0.08 eV. With 0.1 eV of smearing some electrons can then cross from one layer to the other. The joint's energies include that, which depends on the functional's gap."]}, "run_times": ["r²SCAN+rVV10 relaxation of the lattice in the DFT code, 2 runs (36 atoms): 315 to 3,912 s each on 16 vCPUs (AMD EPYC, Intel Xeon).", "r²SCAN+rVV10 relaxation, with the dipole correction (36 atoms): 93 s on 16 vCPUs (AMD EPYC).", "r²SCAN+rVV10 relaxation, with the dipole correction, 2 runs (18 atoms): 154 to 168 s each on 8 vCPUs (Intel Xeon).", "r²SCAN+rVV10 single points, with the dipole correction, 22 runs (36 atoms): 23 to 856 s each on 16 vCPUs (AMD EPYC, Intel Xeon).", "r²SCAN+rVV10 and HSE06 band edges (18 atoms): 73 s on 32 vCPUs (Intel Xeon).", "r²SCAN+rVV10 and HSE06 band edges (36 atoms): 130 s on 60 vCPUs (Intel Xeon)."]}